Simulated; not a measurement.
{"formula": "MgTa4Ir5", "space_group": "P4/mmm", "property": "Mössbauer parameters", "of": {"nucleus": "193Ir"}, "method": {"name": "r²SCAN", "program": "dft", "known_error": "These runs use's own PAW data, which differ from the ground state's."}, "notes": ["Spin–orbit coupling is left out, which can move the gradients at and beside Ta and Ir. In our tests it moved some heavy elements' by next to nothing, and Bi's in Bi₂Se₃ by over half."], "caution": "Some of these results are doubtful; see the notes after them.", "values": {"sites": {"Ir1": {"isomer_shift_mm_per_s": 0.87, "quadrupole_splitting_mm_per_s": -0.95, "Vzz_1e21_V_per_m2": -6.13, "asymmetry": 0, "Vzz_axis": "along c"}, "Ir2": {"isomer_shift_mm_per_s": 0.83, "quadrupole_splitting_mm_per_s": 2.59, "Vzz_1e21_V_per_m2": 16.8, "asymmetry": 0, "Vzz_axis": "along c"}, "Ir3": {"isomer_shift_mm_per_s": 0.86, "quadrupole_splitting_mm_per_s": -0.34, "Vzz_1e21_V_per_m2": -2.23, "asymmetry": 0, "Vzz_axis": "along c"}}, "mean_isomer_shift_mm_per_s": 0.85}, "structure": {"cell": {"a": 2.914, "c": 18.505}, "sites": [["Mg", "1a", 0, 0, 0], ["Ta", "2g", 0, 0, 0.1919], ["Ta", "2g", 0, 0, 0.3977], ["Ir", "1d", 0.5, 0.5, 0.5], ["Ir", "2h", 0.5, 0.5, 0.098], ["Ir", "2h", 0.5, 0.5, 0.2951]], "relaxed_in": "r²SCAN", "starting_structure": "a calculated one from the Alexandria database"}, "ground_state": {"method": "r²SCAN", "program": "dft", "energy_above_hull_meV_per_atom": 45, "magnetic_order": "none"}, "notes_on_the_results": {"notes": ["The parameters are for atoms at rest. Velocities are for the γ ray of 73 keV. The splitting has the sign of eQVzz, for the ground level's tabulated quadrupole moment Q of +751 mb (Stone, IAEA, INDC(NDS)-0833, 2021). A site's number counts its element's sites in the structure's order.", "At Ir1, a coarser mesh of k-points changes the quadrupole splitting by 0.06 mm/s.", "At Ir3, a coarser mesh of k-points changes the quadrupole splitting by 0.02 mm/s.", "By Löwdin's projections in the DFT code, Ir1's d orbitals hold 7.91 electrons, and dxy + dx²−y² − (dxz + dyz)/2 − dz² is −0.01, with z along the axis of Vzz; Ir2's d orbitals hold 8.16 electrons, and dxy + dx²−y² − (dxz + dyz)/2 − dz² is −0.06, with z along the axis of Vzz; Ir3's d orbitals hold 7.93 electrons, and dxy + dx²−y² − (dxz + dyz)/2 − dz² is −0.05, with z along the axis of Vzz. These counts move charge from anions to cations, so they compare only between sites with like neighbours, and to about 0.03 electron. A positive imbalance makes Vzz more positive, but uneven p orbitals, which aren't counted, often outweigh it.", "The isomer shift is against Ir metal, from the density at the nucleus by a straight line that is fitted to the measured shifts of 7 sites. So few sites make the known error itself unsure, and five of them are complex ions, which we calculated in salts of our own choice."]}, "run_times": {"this_property": ["r²SCAN single point with electric field gradients (10 atoms, 2,352 k-points): 63 s on 4 vCPUs (Intel Xeon).", "r²SCAN single point with electric field gradients on a coarser k-mesh as a check (10 atoms, 1,296 k-points): 73 s on 4 vCPUs (Intel Xeon).", "r²SCAN single point (10 atoms, 576 k-points): 30 s on 4 vCPUs (AMD EPYC).", "Together these used 11 vCPU-minutes."]}}